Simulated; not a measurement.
{"formula": "CaScIr", "space_group": "P4/nmm", "property": "plasma frequency and Fermi velocity", "method": {"name": "r²SCAN", "program": "The DFT code and BoltzTraP2 26.3.1", "known_error": "In our tests on 28 metals, its plasma frequencies missed the measured ones by 13% in the median and were mostly too high, most of all in the magnets Fe and FeSn, at 1.7 and 2.6 times the measured."}, "notes": ["BoltzTraP2 interpolated the bands from 360 irreducible k-points. The sums over the Fermi surface are at 300 K, without spin–orbit coupling. The plasma frequency is Drude's, unscreened. All electrons are taken to have one mean free path λ, which isn't calculated. Correlations that make electrons heavier are left out."], "structure": {"origin_choice": 2, "cell": {"a": 4.365, "c": 7.334}, "sites": [["Ca", "2c", 0.25, 0.25, 0.3626], ["Sc", "2a", 0.75, 0.25, 0], ["Ir", "2c", 0.25, 0.25, 0.7886]], "relaxed_in": "r²SCAN", "starting_structure": "a calculated one from the Alexandria database"}, "values": {"plasma_frequency_eV": 2.54, "rms_fermi_velocity_1e5_m_per_s": 4.28, "resistivity_times_mean_free_path_1e-16_ohm_m2": 34.2, "lowest_plasma_frequency_eV": 2.41, "highest_plasma_frequency_eV": 2.61, "resistivity_times_mean_free_path_along_best_axis_1e-16_ohm_m2": 33.6, "resistivity_times_mean_free_path_along_worst_axis_1e-16_ohm_m2": 35.7}, "ground_state": {"method": "r²SCAN", "program": "dft", "energy_above_hull_meV_per_atom": 59, "magnetic_order": "none"}, "notes_on_the_results": {"notes": ["The plasma frequency is 2.61 eV in the ab plane and 2.41 along c, with a root mean square of 2.54. On their own k-mesh, these sums have 0.31 states per eV and atom at the Fermi level.", "The resistivity times λ is 33.6 × 10⁻¹⁶ Ω m² in the ab plane and 35.7 along c, with a harmonic mean of 34.2.", "The remaining notes are on the crystal's structure and ground state.", "Spin–orbit coupling takes the ground state's density of states at the Fermi level from 0.33 to 0.23 per eV per atom."]}, "run_times": {"this_property": ["r²SCAN single point with band energies, 2 runs (6 atoms, 384 k-points): 18 s (bands at 65 k-points) and 19 s (bands at 147 k-points) on 4 vCPUs (AMD EPYC).", "r²SCAN single point with band energies, 3 runs (6 atoms, 384 k-points): from 7 s (bands at 360 k-points) to 10 s (bands at 320 k-points) on 16 vCPUs (AMD EPYC), summing to 26 s.", "BoltzTraP2, band interpolation and Boltzmann transport, 3 runs (6 atoms, 4 bands): from 2 s (65 irreducible k-points) to 3 s (360 irreducible k-points) on 4 vCPUs (AMD EPYC), summing to 8 s.", "Together these used 9.9 vCPU-minutes."]}}